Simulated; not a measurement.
{"material": "amorphous Ge₀.₈Sc₀.₂O₁.₉ on 4H-SiC", "family": "amorphous insulators on GaN and silicon carbide", "design": {"channel": "4H-SiC", "host": "Ge", "guest": "Sc", "share": 0.2, "nitrogen": 0}, "what": "one periodic stack of amorphous Ge₀.₈Sc₀.₂O₁.₉ and 4H-SiC(0001), with two interfaces", "formula": "Sc8C120Ge32H24O88Si120", "method": "Quenched from the melt with the learned potential PET-MAD, and partly relaxed in r²SCAN with the channel's inner planes held. The barriers use this stack's line-up, HSE06 edges for the channel, and dielectric-dependent PBE0 edges for the vibrating glass. The channel is two mirrored halves, whose backs are capped with hydrogen and face each other across a gap.", "check_against_measurements": {"summary": "Barriers for holes were compared with 18 photoemission values from three groups, mostly of simple oxides on GaN. A change of insulator within one group's values was 0.63 eV off, against 1.03 eV for predicting no change, but among the metal oxides alone it was hardly better than predicting no change. Barriers for electrons failed the same check (1.6 eV off, no better than no change), and oxynitrides, the interface's own dipole and the other properties are unchecked.", "properties": {"barrier for holes": {"bar": "missed, with an error in a change of 0.63 eV, where 0.5 was allowed and predicting no change gives 1.03", "least_change_taken_as_resolved": "0.65 eV"}}, "failed": {"barrier for electrons": "an error in a change of 1.63 eV, against a bar of 0.50 and 1.60 for predicting no change"}}, "known_limit": "Against 12 measured cases on GaN and SiC, ten of this method's conduction edges were within about 0.8 eV, as often high as low. MgO's was about 3 eV too low, and that of an oxide of Al and Ti 1.5 eV too high. So a change in the barrier for electrons between insulators was no better than predicting none.", "caveats": ["By our own rule, a cell is partly crystallised if its cations' strongest Bragg peak is over half a perfect crystal's. Glassy ones have 0.15 to 0.4 of it, and some lie between.", "The hybrid's gaps of these glasses can miss those of real films by about 2 eV either way. Silica's is 9.9 eV against a measured 8.9 (Afanas'ev and Stesmans, 2000), and MgO's barriers on GaN are 2.3 eV for holes and 0.1 for electrons, against a measured 1.2 and 2.8 (Supardan and colleagues, 2019)."], "quench_ps": 14.4, "partly_crystallised": false, "strongest_bragg_peak_of_the_cations": 0.199, "barriers_ev": {"electrons": -0.521, "holes": 3.668}, "r2scan_gap_at_one_k_point_ev": 0.789, "largest_force_left_ev_angstrom": 0.09, "structure_from_learned_potential": {"lattice_angstrom": [[9.228, 5.328, 0.0], [-9.228, 5.328, 0.0], [0.0, 0.0, 48.843]], "sites_fractional": [["Si", 0.0009, 0.5058, 0.5623], ["Si", 0.1716, 0.8368, 0.5595], ["Si", 0.9989, 0.998, 0.5616], ["Si", 0.1691, 0.3389, 0.5624], ["Si", 0.3307, 0.6656, 0.5619], ["Si", 0.3308, 0.1656, 0.5593], ["Si", 0.4976, 0.5006, 0.5601], ["Si", 0.6679, 0.8412, 0.5615], ["Si", 0.4993, 0.0023, 0.5593], ["Si", 0.6607, 0.3367, 0.5615], ["Si", 0.833, 0.671, 0.5612], ["Si", 0.8307, 0.167, 0.5603], ["C", 0.1666, 0.6675, 0.5481], ["C", 0.3339, 0.0024, 0.5463], ["C", 0.1637, 0.1687, 0.5492], ["C", 0.3324, 0.5018, 0.548], ["C", 0.498, 0.8333, 0.5486], ["C", 0.4966, 0.3345, 0.5473], ["C", 0.6655, 0.6705, 0.5489], ["C", 0.8351, 0.0028, 0.5479], ["C", 0.6665, 0.171, 0.5481], ["C", 0.8322, 0.5022, 0.5493], ["C", 0.0016, 0.8347, 0.5481], ["C", 0.0001, 0.3365, 0.5496], ["Si", 0.1666, 0.6665, 0.5096], ["Si", 0.3334, 0.0003, 0.5086], ["Si", 0.1657, 0.1672, 0.5099], ["Si", 0.333, 0.5002, 0.5095], ["Si", 0.4994, 0.8327, 0.5097], ["Si", 0.4996, 0.3335, 0.5091], ["Si", 0.6664, 0.6675, 0.5098], ["Si", 0.8337, 0.0003, 0.5095], ["Si", 0.6667, 0.1678, 0.5095], ["Si", 0.8333, 0.5004, 0.5101], ["Si", 0.0001, 0.8335, 0.5095], ["Si", 0.0002, 0.3341, 0.5101], ["C", 0.1667, 0.5, 0.4967], ["C", 0.3333, 0.8333, 0.4967], ["C", 0.1667, 1.0, 0.4967], ["C", 0.3333, 0.3333, 0.4967], ["C", 0.5, 0.6667, 0.4967], ["C", 0.5, 0.1667, 0.4967], ["C", 0.6667, 0.5, 0.4967], ["C", 0.8333, 0.8333, 0.4967], ["C", 0.6667, 1.0, 0.4967], ["C", 0.8333, 0.3333, 0.4967], ["C", 0.0, 0.6667, 0.4967], ["C", 0.0, 0.1667, 0.4967], ["Si", 0.1667, 0.5, 0.458], ["Si", 0.3333, 0.8333, 0.458], ["Si", 0.1667, 1.0, 0.458], ["Si", 0.3333, 0.3333, 0.458], ["Si", 0.5, 0.6667, 0.458], ["Si", 0.5, 0.1667, 0.458], ["Si", 0.6667, 0.5, 0.458], ["Si", 0.8333, 0.8333, 0.458], ["Si", 0.6667, 1.0, 0.458], ["Si", 0.8333, 0.3333, 0.458], ["Si", 0.0, 0.6667, 0.458], ["Si", 0.0, 0.1667, 0.458], ["C", 0.1667, 0.6667, 0.4451], ["C", 0.3333, 0.0, 0.4451], ["C", 0.1667, 0.1667, 0.4451], ["C", 0.3333, 0.5, 0.4451], ["C", 0.5, 0.8333, 0.4451], ["C", 0.5, 0.3333, 0.4451], ["C", 0.6667, 0.6667, 0.4451], ["C", 0.8333, 0.0, 0.4451], ["C", 0.6667, 0.1667, 0.4451], ["C", 0.8333, 0.5, 0.4451], ["C", 0.0, 0.8333, 0.4451], ["C", 0.0, 0.3333, 0.4451], ["Si", 0.1667, 0.6667, 0.4064], ["Si", 0.3333, 0.0, 0.4064], ["Si", 0.1667, 0.1667, 0.4064], ["Si", 0.3333, 0.5, 0.4064], ["Si", 0.5, 0.8333, 0.4064], ["Si", 0.5, 0.3333, 0.4064], ["Si", 0.6667, 0.6667, 0.4064], ["Si", 0.8333, 0.0, 0.4064], ["Si", 0.6667, 0.1667, 0.4064], ["Si", 0.8333, 0.5, 0.4064], ["Si", 0.0, 0.8333, 0.4064], ["Si", 0.0, 0.3333, 0.4064], ["C", 1.0, 0.5, 0.3936], ["C", 0.1667, 0.8333, 0.3936], ["C", 0.0, 0.0, 0.3936], ["C", 0.1667, 0.3333, 0.3936], ["C", 0.3333, 0.6667, 0.3936], ["C", 0.3333, 0.1667, 0.3936], ["C", 0.5, 0.5, 0.3936], ["C", 0.6667, 0.8333, 0.3936], ["C", 0.5, 1.0, 0.3936], ["C", 0.6667, 0.3333, 0.3936], ["C", 0.8333, 0.6667, 0.3936], ["C", 0.8333, 0.1667, 0.3936], ["Si", 1.0, 0.5, 0.3549], ["Si", 0.1667, 0.8333, 0.3549], ["Si", 0.0, 0.0, 0.3549], ["Si", 0.1667, 0.3333, 0.3549], ["Si", 0.3333, 0.6667, 0.3549], ["Si", 0.3333, 0.1667, 0.3549], ["Si", 0.5, 0.5, 0.3549], ["Si", 0.6667, 0.8333, 0.3549], ["Si", 0.5, 1.0, 0.3549], ["Si", 0.6667, 0.3333, 0.3549], ["Si", 0.8333, 0.6667, 0.3549], ["Si", 0.8333, 0.1667, 0.3549], ["C", 0.1667, 0.6667, 0.342], ["C", 0.3333, 0.0, 0.342], ["C", 0.1667, 0.1667, 0.342], ["C", 0.3333, 0.5, 0.342], ["C", 0.5, 0.8333, 0.342], ["C", 0.5, 0.3333, 0.342], ["C", 0.6667, 0.6667, 0.342], ["C", 0.8333, 0.0, 0.342], ["C", 0.6667, 0.1667, 0.342], ["C", 0.8333, 0.5, 0.342], ["C", 0.0, 0.8333, 0.342], ["C", 0.0, 0.3333, 0.342], ["H", 0.1667, 0.6667, 0.32], ["H", 0.3333, 0.0, 0.32], ["H", 0.1667, 0.1667, 0.32], ["H", 0.3333, 0.5, 0.32], ["H", 0.5, 0.8333, 0.32], ["H", 0.5, 0.3333, 0.32], ["H", 0.6667, 0.6667, 0.32], ["H", 0.8333, 0.0, 0.32], ["H", 0.6667, 0.1667, 0.32], ["H", 0.8333, 0.5, 0.32], ["H", 0.0, 0.8333, 0.32], ["H", 0.0, 0.3333, 0.32], ["Si", 0.0028, 0.5103, 0.9983], ["Si", 0.1684, 0.84, 0.9994], ["Si", 0.0038, 0.0029, 0.9998], ["Si", 0.1668, 0.3324, 0.9973], ["Si", 0.3375, 0.6701, 0.9989], ["Si", 0.338, 0.1724, 0.0014], ["Si", 0.5057, 0.5044, 0.9991], ["Si", 0.6671, 0.8365, 0.9994], ["Si", 0.5019, 0.0064, 0.0009], ["Si", 0.6699, 0.3402, 0.9991], ["Si", 0.8304, 0.669, 0.9998], ["Si", 0.8348, 0.1745, 0.9985], ["C", 0.1713, 0.6731, 0.0116], ["C", 0.3343, 0.0033, 0.0136], ["C", 0.1684, 0.1705, 0.0131], ["C", 0.3342, 0.5005, 0.0111], ["C", 0.5013, 0.8373, 0.0128], ["C", 0.5039, 0.3383, 0.0131], ["C", 0.6667, 0.6714, 0.0135], ["C", 0.8354, 0.0052, 0.0112], ["C", 0.6693, 0.1728, 0.0127], ["C", 0.8357, 0.5043, 0.0128], ["C", 0.9999, 0.8347, 0.0127], ["C", 0.0033, 0.3401, 0.011], ["Si", 0.1674, 0.6678, 0.0508], ["Si", 0.3331, 0.0001, 0.0518], ["Si", 0.1668, 0.1678, 0.0514], ["Si", 0.3332, 0.4996, 0.0505], ["Si", 0.5, 0.8335, 0.0513], ["Si", 0.501, 0.3345, 0.0515], ["Si", 0.6665, 0.6674, 0.0515], ["Si", 0.8337, 0.0009, 0.0507], ["Si", 0.6675, 0.1682, 0.0513], ["Si", 0.8338, 0.5005, 0.0512], ["Si", 0.9998, 0.8333, 0.0513], ["Si", 0.0008, 0.3347, 0.0505], ["C", 0.1667, 0.5, 0.0643], ["C", 0.3333, 0.8333, 0.0643], ["C", 0.1667, 1.0, 0.0643], ["C", 0.3333, 0.3333, 0.0643], ["C", 0.5, 0.6667, 0.0643], ["C", 0.5, 0.1667, 0.0643], ["C", 0.6667, 0.5, 0.0643], ["C", 0.8333, 0.8333, 0.0643], ["C", 0.6667, 1.0, 0.0643], ["C", 0.8333, 0.3333, 0.0643], ["C", 0.0, 0.6667, 0.0643], ["C", 0.0, 0.1667, 0.0643], ["Si", 0.1667, 0.5, 0.1031], ["Si", 0.3333, 0.8333, 0.1031], ["Si", 0.1667, 1.0, 0.1031], ["Si", 0.3333, 0.3333, 0.1031], ["Si", 0.5, 0.6667, 0.1031], ["Si", 0.5, 0.1667, 0.1031], ["Si", 0.6667, 0.5, 0.1031], ["Si", 0.8333, 0.8333, 0.1031], ["Si", 0.6667, 1.0, 0.1031], ["Si", 0.8333, 0.3333, 0.1031], ["Si", 0.0, 0.6667, 0.1031], ["Si", 0.0, 0.1667, 0.1031], ["C", 0.1667, 0.6667, 0.116], ["C", 0.3333, 0.0, 0.116], ["C", 0.1667, 0.1667, 0.116], ["C", 0.3333, 0.5, 0.116], ["C", 0.5, 0.8333, 0.116], ["C", 0.5, 0.3333, 0.116], ["C", 0.6667, 0.6667, 0.116], ["C", 0.8333, 0.0, 0.116], ["C", 0.6667, 0.1667, 0.116], ["C", 0.8333, 0.5, 0.116], ["C", 0.0, 0.8333, 0.116], ["C", 0.0, 0.3333, 0.116], ["Si", 0.1667, 0.6667, 0.1547], ["Si", 0.3333, 0.0, 0.1547], ["Si", 0.1667, 0.1667, 0.1547], ["Si", 0.3333, 0.5, 0.1547], ["Si", 0.5, 0.8333, 0.1547], ["Si", 0.5, 0.3333, 0.1547], ["Si", 0.6667, 0.6667, 0.1547], ["Si", 0.8333, 0.0, 0.1547], ["Si", 0.6667, 0.1667, 0.1547], ["Si", 0.8333, 0.5, 0.1547], ["Si", 0.0, 0.8333, 0.1547], ["Si", 0.0, 0.3333, 0.1547], ["C", 1.0, 0.5, 0.1674], ["C", 0.1667, 0.8333, 0.1674], ["C", 0.0, 0.0, 0.1674], ["C", 0.1667, 0.3333, 0.1674], ["C", 0.3333, 0.6667, 0.1674], ["C", 0.3333, 0.1667, 0.1674], ["C", 0.5, 0.5, 0.1674], ["C", 0.6667, 0.8333, 0.1674], ["C", 0.5, 1.0, 0.1674], ["C", 0.6667, 0.3333, 0.1674], ["C", 0.8333, 0.6667, 0.1674], ["C", 0.8333, 0.1667, 0.1674], ["Si", 1.0, 0.5, 0.2062], ["Si", 0.1667, 0.8333, 0.2062], ["Si", 0.0, 0.0, 0.2062], ["Si", 0.1667, 0.3333, 0.2062], ["Si", 0.3333, 0.6667, 0.2062], ["Si", 0.3333, 0.1667, 0.2062], ["Si", 0.5, 0.5, 0.2062], ["Si", 0.6667, 0.8333, 0.2062], ["Si", 0.5, 1.0, 0.2062], ["Si", 0.6667, 0.3333, 0.2062], ["Si", 0.8333, 0.6667, 0.2062], ["Si", 0.8333, 0.1667, 0.2062], ["C", 0.1667, 0.6667, 0.2191], ["C", 0.3333, 0.0, 0.2191], ["C", 0.1667, 0.1667, 0.2191], ["C", 0.3333, 0.5, 0.2191], ["C", 0.5, 0.8333, 0.2191], ["C", 0.5, 0.3333, 0.2191], ["C", 0.6667, 0.6667, 0.2191], ["C", 0.8333, 0.0, 0.2191], ["C", 0.6667, 0.1667, 0.2191], ["C", 0.8333, 0.5, 0.2191], ["C", 0.0, 0.8333, 0.2191], ["C", 0.0, 0.3333, 0.2191], ["H", 0.1667, 0.6667, 0.241], ["H", 0.3333, 0.0, 0.241], ["H", 0.1667, 0.1667, 0.241], ["H", 0.3333, 0.5, 0.241], ["H", 0.5, 0.8333, 0.241], ["H", 0.5, 0.3333, 0.241], ["H", 0.6667, 0.6667, 0.241], ["H", 0.8333, 0.0, 0.241], ["H", 0.6667, 0.1667, 0.241], ["H", 0.8333, 0.5, 0.241], ["H", 0.0, 0.8333, 0.241], ["H", 0.0, 0.3333, 0.241], ["Ge", 0.5053, 0.7447, 0.9447], ["O", 0.0252, 0.4522, 0.6953], ["O", 0.0692, 0.102, 0.7259], ["Ge", 0.042, 0.7717, 0.8501], ["O", 0.624, 0.4214, 0.7606], ["O", 0.8092, 0.8722, 0.6398], ["O", 0.1253, 0.0368, 0.6591], ["O", 0.4965, 0.0068, 0.5926], ["O", 0.5262, 0.7636, 0.7339], ["Sc", 0.1012, 0.512, 0.7557], ["O", 0.257, 0.3887, 0.9095], ["O", 0.6316, 0.1093, 0.839], ["Sc", 0.0306, 0.6634, 0.7081], ["Ge", 0.229, 0.2669, 0.7371], ["Sc", 0.3234, 0.2329, 0.6751], ["Ge", 0.0048, 0.9214, 0.7364], ["O", 0.8256, 0.5621, 0.9219], ["O", 0.6406, 0.3439, 0.5943], ["O", 0.3111, 0.2179, 0.763], ["Ge", 0.4959, 0.9321, 0.8473], ["Ge", 0.7102, 0.8933, 0.7274], ["O", 0.6737, 0.3538, 0.9656], ["Sc", 0.9837, 0.3335, 0.6197], ["O", 0.0805, 0.8492, 0.8168], ["O", 0.959, 0.4022, 0.9172], ["O", 0.7895, 0.3282, 0.7949], ["O", 0.8222, 0.5202, 0.6906], ["O", 0.1397, 0.6466, 0.7908], ["O", 0.199, 0.8489, 0.5928], ["O", 0.5243, 0.5098, 0.9659], ["O", 0.8403, 0.6079, 0.7971], ["O", 0.3879, 0.9147, 0.8749], ["O", 0.6393, 0.6454, 0.6857], ["Ge", 0.1336, 0.2439, 0.9302], ["O", 0.0246, 0.0069, 0.9667], ["O", 0.1788, 0.3583, 0.5965], ["O", 0.6026, 0.6202, 0.8204], ["O", 0.1713, 0.8593, 0.9655], ["O", 0.68, 0.8675, 0.5945], ["Ge", 0.3824, 0.7364, 0.7123], ["O", 0.0944, 0.8929, 0.7636], ["O", 0.4708, 0.5091, 0.8698], ["O", 0.5457, 0.3152, 0.6799], ["O", 0.5036, 0.0162, 0.968], ["O", 0.1229, 0.8909, 0.8768], ["O", 0.5315, 0.148, 0.7397], ["O", 0.9585, 0.6109, 0.7547], ["Ge", 0.7319, 0.5739, 0.829], ["O", 0.1103, 0.6498, 0.8478], ["Sc", 0.5187, 0.07, 0.6692], ["Ge", 0.4822, 0.2386, 0.7647], ["O", 0.2181, 0.685, 0.7299], ["Ge", 0.6401, 0.246, 0.8182], ["O", 0.0238, 0.7805, 0.6369], ["O", 0.8123, 0.659, 0.967], ["O", 0.477, 0.1776, 0.6346], ["O", 0.7724, 0.9407, 0.6936], ["O", 0.1738, 0.1064, 0.9221], ["Ge", 0.7965, 0.4568, 0.7704], ["O", 0.6701, 0.1644, 0.918], ["O", 0.3264, 0.1508, 0.5928], ["O", 0.6581, 0.8361, 0.9658], ["Sc", 0.5933, 0.7819, 0.6646], ["Ge", 0.5346, 0.3642, 0.6211], ["O", 0.1596, 0.3196, 0.9637], ["O", 0.5689, 0.8186, 0.8523], ["Ge", 0.8464, 0.3737, 0.6803], ["O", 0.4866, 0.171, 0.797], ["O", 0.329, 0.038, 0.6847], ["Ge", 0.9136, 0.8261, 0.6177], ["Sc", 0.1572, 0.6897, 0.624], ["Ge", 0.9841, 0.565, 0.931], ["Ge", 0.2406, 0.6834, 0.8228], ["O", 0.828, 0.1843, 0.9655], ["O", 0.4827, 0.4868, 0.5939], ["O", 0.0126, 0.5352, 0.9654], ["O", 0.6541, 0.3913, 0.8371], ["O", 0.3097, 0.9064, 0.6388], ["O", 0.9532, 0.1585, 0.9185], ["O", 0.3471, 0.3291, 0.7104], ["Ge", 0.709, 0.1887, 0.7328], ["O", 0.9923, 0.9818, 0.5953], ["O", 0.6776, 0.5076, 0.6392], ["O", 0.1729, 0.4991, 0.641], ["O", 0.1696, 0.3832, 0.7487], ["O", 0.3732, 0.3616, 0.6369], ["O", 0.1326, 0.2767, 0.6759], ["Ge", 0.8477, 0.2301, 0.9308], ["O", 0.1445, 0.7249, 0.6736], ["O", 0.3196, 0.5757, 0.8271], ["O", 0.8538, 0.6825, 0.8537], ["O", 0.3486, 0.6711, 0.9652], ["Ge", 0.0323, 0.7452, 0.7866], ["O", 0.7438, 0.0558, 0.7436], ["Ge", 0.6758, 0.5015, 0.9467], ["O", 0.7235, 0.2027, 0.6954], ["Ge", 0.5118, 0.0282, 0.933], ["O", 0.8319, 0.682, 0.5944], ["O", 0.3387, 0.1683, 0.968], ["O", 0.3158, 0.6457, 0.5955], ["Ge", 0.1742, 0.9024, 0.6658], ["O", 0.8265, 0.1634, 0.5943], ["O", 0.4933, 0.8655, 0.9219], ["Ge", 0.244, 0.865, 0.8979], ["Ge", 0.1742, 0.4552, 0.6768], ["O", 0.8492, 0.3605, 0.7433], ["O", 0.0266, 0.8447, 0.7059], ["O", 0.3789, 0.8628, 0.8185], ["Ge", 0.7594, 0.0065, 0.6204], ["O", 0.82, 0.8395, 0.7445], ["O", 0.5477, 0.4055, 0.9187], ["O", 0.0136, 0.5166, 0.5961], ["O", 0.4749, 0.8747, 0.6883], ["Ge", 0.1887, 0.023, 0.9518], ["Ge", 0.3489, 0.5063, 0.6174], ["Ge", 0.6531, 0.5014, 0.6753], ["O", 0.6242, 0.983, 0.6436], ["Ge", 0.3676, 0.0295, 0.6107], ["O", 0.4679, 0.6522, 0.6375], ["Ge", 0.4455, 0.4777, 0.9061], ["Ge", 0.4863, 0.6317, 0.8451], ["O", 0.9194, 0.1412, 0.6387], ["Sc", 0.9627, 0.0626, 0.6724], ["O", 0.5352, 0.6544, 0.9185], ["O", 0.3391, 0.0049, 0.9224], ["O", 0.3366, 0.5832, 0.6912], ["O", 0.8594, 0.365, 0.6459], ["O", 0.1427, 0.6966, 0.9133]]}, "structure_after_r2scan": {"lattice_angstrom": [[9.228, 5.328, 0.0], [-9.228, 5.328, 0.0], [0.0, 0.0, 48.843]], "sites_fractional": [["Si", 0.9985, 0.4996, 0.5623], ["Si", 0.1697, 0.8333, 0.5592], ["Si", 0.9984, 0.9935, 0.562], ["Si", 0.1703, 0.3358, 0.5628], ["Si", 0.3296, 0.6654, 0.5613], ["Si", 0.3322, 0.1617, 0.5599], ["Si", 0.4984, 0.4979, 0.5601], ["Si", 0.6665, 0.8343, 0.5608], ["Si", 0.4993, 0.9972, 0.559], ["Si", 0.661, 0.3311, 0.5614], ["Si", 0.8324, 0.6656, 0.561], ["Si", 0.8287, 0.1614, 0.5604], ["C", 0.1634, 0.6637, 0.5479], ["C", 0.3337, 0.9988, 0.5464], ["C", 0.1646, 0.1651, 0.55], ["C", 0.3326, 0.4998, 0.5484], ["C", 0.4986, 0.8301, 0.548], ["C", 0.4971, 0.3312, 0.5477], ["C", 0.6657, 0.666, 0.5486], ["C", 0.8346, 0.9986, 0.5482], ["C", 0.6659, 0.1668, 0.5479], ["C", 0.8309, 0.4974, 0.5492], ["C", 0.0003, 0.8311, 0.5481], ["C", 0.9997, 0.3317, 0.5501], ["Si", 0.1657, 0.6658, 0.5094], ["Si", 0.3334, 0.9998, 0.5086], ["Si", 0.1658, 0.1665, 0.5101], ["Si", 0.3329, 0.4999, 0.5096], ["Si", 0.4995, 0.8321, 0.5094], ["Si", 0.4995, 0.3328, 0.5093], ["Si", 0.6663, 0.6666, 0.5096], ["Si", 0.8339, 0.9997, 0.5095], ["Si", 0.6666, 0.1671, 0.5093], ["Si", 0.8331, 0.4995, 0.5099], ["Si", 0.9999, 0.8329, 0.5094], ["Si", 0.0003, 0.3332, 0.5102], ["C", 0.1667, 0.5, 0.4967], ["C", 0.3333, 0.8333, 0.4967], ["C", 0.1667, 1.0, 0.4967], ["C", 0.3333, 0.3333, 0.4967], ["C", 0.5, 0.6667, 0.4967], ["C", 0.5, 0.1667, 0.4967], ["C", 0.6667, 0.5, 0.4967], ["C", 0.8333, 0.8333, 0.4967], ["C", 0.6667, 1.0, 0.4967], ["C", 0.8333, 0.3333, 0.4967], ["C", 0.0, 0.6667, 0.4967], ["C", 0.0, 0.1667, 0.4967], ["Si", 0.1667, 0.5, 0.458], ["Si", 0.3333, 0.8333, 0.458], ["Si", 0.1667, 1.0, 0.458], ["Si", 0.3333, 0.3333, 0.458], ["Si", 0.5, 0.6667, 0.458], ["Si", 0.5, 0.1667, 0.458], ["Si", 0.6667, 0.5, 0.458], ["Si", 0.8333, 0.8333, 0.458], ["Si", 0.6667, 1.0, 0.458], ["Si", 0.8333, 0.3333, 0.458], ["Si", 0.0, 0.6667, 0.458], ["Si", 0.0, 0.1667, 0.458], ["C", 0.1667, 0.6667, 0.4451], ["C", 0.3333, 0.0, 0.4451], ["C", 0.1667, 0.1667, 0.4451], ["C", 0.3333, 0.5, 0.4451], ["C", 0.5, 0.8333, 0.4451], ["C", 0.5, 0.3333, 0.4451], ["C", 0.6667, 0.6667, 0.4451], ["C", 0.8333, 0.0, 0.4451], ["C", 0.6667, 0.1667, 0.4451], ["C", 0.8333, 0.5, 0.4451], ["C", 0.0, 0.8333, 0.4451], ["C", 0.0, 0.3333, 0.4451], ["Si", 0.1667, 0.6667, 0.4064], ["Si", 0.3333, 0.0, 0.4064], ["Si", 0.1667, 0.1667, 0.4064], ["Si", 0.3333, 0.5, 0.4064], ["Si", 0.5, 0.8333, 0.4064], ["Si", 0.5, 0.3333, 0.4064], ["Si", 0.6667, 0.6667, 0.4064], ["Si", 0.8333, 0.0, 0.4064], ["Si", 0.6667, 0.1667, 0.4064], ["Si", 0.8333, 0.5, 0.4064], ["Si", 0.0, 0.8333, 0.4064], ["Si", 0.0, 0.3333, 0.4064], ["C", 1.0, 0.5, 0.3936], ["C", 0.1667, 0.8333, 0.3936], ["C", 0.0, 0.0, 0.3936], ["C", 0.1667, 0.3333, 0.3936], ["C", 0.3333, 0.6667, 0.3936], ["C", 0.3333, 0.1667, 0.3936], ["C", 0.5, 0.5, 0.3936], ["C", 0.6667, 0.8333, 0.3936], ["C", 0.5, 1.0, 0.3936], ["C", 0.6667, 0.3333, 0.3936], ["C", 0.8333, 0.6667, 0.3936], ["C", 0.8333, 0.1667, 0.3936], ["Si", 1.0, 0.5, 0.3549], ["Si", 0.1667, 0.8333, 0.3549], ["Si", 0.0, 0.0, 0.3549], ["Si", 0.1667, 0.3333, 0.3549], ["Si", 0.3333, 0.6667, 0.3549], ["Si", 0.3333, 0.1667, 0.3549], ["Si", 0.5, 0.5, 0.3549], ["Si", 0.6667, 0.8333, 0.3549], ["Si", 0.5, 1.0, 0.3549], ["Si", 0.6667, 0.3333, 0.3549], ["Si", 0.8333, 0.6667, 0.3549], ["Si", 0.8333, 0.1667, 0.3549], ["C", 0.1667, 0.6667, 0.342], ["C", 0.3333, 0.0, 0.342], ["C", 0.1667, 0.1667, 0.342], ["C", 0.3333, 0.5, 0.342], ["C", 0.5, 0.8333, 0.342], ["C", 0.5, 0.3333, 0.342], ["C", 0.6667, 0.6667, 0.342], ["C", 0.8333, 0.0, 0.342], ["C", 0.6667, 0.1667, 0.342], ["C", 0.8333, 0.5, 0.342], ["C", 0.0, 0.8333, 0.342], ["C", 0.0, 0.3333, 0.342], ["H", 0.1667, 0.6667, 0.32], ["H", 0.3333, 0.0, 0.32], ["H", 0.1667, 0.1667, 0.32], ["H", 0.3333, 0.5, 0.32], ["H", 0.5, 0.8333, 0.32], ["H", 0.5, 0.3333, 0.32], ["H", 0.6667, 0.6667, 0.32], ["H", 0.8333, 0.0, 0.32], ["H", 0.6667, 0.1667, 0.32], ["H", 0.8333, 0.5, 0.32], ["H", 0.0, 0.8333, 0.32], ["H", 0.0, 0.3333, 0.32], ["Si", 0.0012, 0.5057, 0.9994], ["Si", 0.1675, 0.8364, 1.0], ["Si", 0.0014, 1.0, 0.0008], ["Si", 0.1655, 0.3292, 0.998], ["Si", 0.3367, 0.6668, 0.9993], ["Si", 0.3364, 0.1692, 0.0018], ["Si", 0.5047, 0.5018, 0.9997], ["Si", 0.6663, 0.8334, 0.0001], ["Si", 0.5007, 0.0033, 0.0011], ["Si", 0.6692, 0.3366, 0.0001], ["Si", 0.8299, 0.6661, 0.0005], ["Si", 0.8334, 0.1705, 0.9993], ["C", 0.1705, 0.6699, 0.0117], ["C", 0.3336, 0.0006, 0.0137], ["C", 0.1673, 0.1678, 0.0134], ["C", 0.3332, 0.4977, 0.0113], ["C", 0.5004, 0.8349, 0.0128], ["C", 0.5026, 0.3354, 0.0132], ["C", 0.6662, 0.669, 0.0138], ["C", 0.834, 0.0023, 0.0117], ["C", 0.6681, 0.1693, 0.0129], ["C", 0.835, 0.5017, 0.0134], ["C", 0.9993, 0.8321, 0.013], ["C", 0.002, 0.3365, 0.0114], ["Si", 0.1675, 0.6675, 0.051], ["Si", 0.333, 0.9996, 0.0518], ["Si", 0.1667, 0.1674, 0.0516], ["Si", 0.3331, 0.499, 0.0507], ["Si", 0.4998, 0.8332, 0.0514], ["Si", 0.5006, 0.3339, 0.0516], ["Si", 0.6664, 0.667, 0.0517], ["Si", 0.8333, 0.0002, 0.051], ["Si", 0.6671, 0.1675, 0.0514], ["Si", 0.8336, 0.5, 0.0515], ["Si", 0.9997, 0.8327, 0.0515], ["Si", 0.0005, 0.3339, 0.0507], ["C", 0.1667, 0.5, 0.0643], ["C", 0.3333, 0.8333, 0.0643], ["C", 0.1667, 1.0, 0.0643], ["C", 0.3333, 0.3333, 0.0643], ["C", 0.5, 0.6667, 0.0643], ["C", 0.5, 0.1667, 0.0643], ["C", 0.6667, 0.5, 0.0643], ["C", 0.8333, 0.8333, 0.0643], ["C", 0.6667, 1.0, 0.0643], ["C", 0.8333, 0.3333, 0.0643], ["C", 0.0, 0.6667, 0.0643], ["C", 0.0, 0.1667, 0.0643], ["Si", 0.1667, 0.5, 0.1031], ["Si", 0.3333, 0.8333, 0.1031], ["Si", 0.1667, 1.0, 0.1031], ["Si", 0.3333, 0.3333, 0.1031], ["Si", 0.5, 0.6667, 0.1031], ["Si", 0.5, 0.1667, 0.1031], ["Si", 0.6667, 0.5, 0.1031], ["Si", 0.8333, 0.8333, 0.1031], ["Si", 0.6667, 1.0, 0.1031], ["Si", 0.8333, 0.3333, 0.1031], ["Si", 0.0, 0.6667, 0.1031], ["Si", 0.0, 0.1667, 0.1031], ["C", 0.1667, 0.6667, 0.116], ["C", 0.3333, 0.0, 0.116], ["C", 0.1667, 0.1667, 0.116], ["C", 0.3333, 0.5, 0.116], ["C", 0.5, 0.8333, 0.116], ["C", 0.5, 0.3333, 0.116], ["C", 0.6667, 0.6667, 0.116], ["C", 0.8333, 0.0, 0.116], ["C", 0.6667, 0.1667, 0.116], ["C", 0.8333, 0.5, 0.116], ["C", 0.0, 0.8333, 0.116], ["C", 0.0, 0.3333, 0.116], ["Si", 0.1667, 0.6667, 0.1547], ["Si", 0.3333, 0.0, 0.1547], ["Si", 0.1667, 0.1667, 0.1547], ["Si", 0.3333, 0.5, 0.1547], ["Si", 0.5, 0.8333, 0.1547], ["Si", 0.5, 0.3333, 0.1547], ["Si", 0.6667, 0.6667, 0.1547], ["Si", 0.8333, 0.0, 0.1547], ["Si", 0.6667, 0.1667, 0.1547], ["Si", 0.8333, 0.5, 0.1547], ["Si", 0.0, 0.8333, 0.1547], ["Si", 0.0, 0.3333, 0.1547], ["C", 1.0, 0.5, 0.1674], ["C", 0.1667, 0.8333, 0.1674], ["C", 0.0, 0.0, 0.1674], ["C", 0.1667, 0.3333, 0.1674], ["C", 0.3333, 0.6667, 0.1674], ["C", 0.3333, 0.1667, 0.1674], ["C", 0.5, 0.5, 0.1674], ["C", 0.6667, 0.8333, 0.1674], ["C", 0.5, 1.0, 0.1674], ["C", 0.6667, 0.3333, 0.1674], ["C", 0.8333, 0.6667, 0.1674], ["C", 0.8333, 0.1667, 0.1674], ["Si", 1.0, 0.5, 0.2062], ["Si", 0.1667, 0.8333, 0.2062], ["Si", 0.0, 0.0, 0.2062], ["Si", 0.1667, 0.3333, 0.2062], ["Si", 0.3333, 0.6667, 0.2062], ["Si", 0.3333, 0.1667, 0.2062], ["Si", 0.5, 0.5, 0.2062], ["Si", 0.6667, 0.8333, 0.2062], ["Si", 0.5, 1.0, 0.2062], ["Si", 0.6667, 0.3333, 0.2062], ["Si", 0.8333, 0.6667, 0.2062], ["Si", 0.8333, 0.1667, 0.2062], ["C", 0.1667, 0.6667, 0.2191], ["C", 0.3333, 0.0, 0.2191], ["C", 0.1667, 0.1667, 0.2191], ["C", 0.3333, 0.5, 0.2191], ["C", 0.5, 0.8333, 0.2191], ["C", 0.5, 0.3333, 0.2191], ["C", 0.6667, 0.6667, 0.2191], ["C", 0.8333, 0.0, 0.2191], ["C", 0.6667, 0.1667, 0.2191], ["C", 0.8333, 0.5, 0.2191], ["C", 0.0, 0.8333, 0.2191], ["C", 0.0, 0.3333, 0.2191], ["H", 0.1667, 0.6667, 0.241], ["H", 0.3333, 0.0, 0.241], ["H", 0.1667, 0.1667, 0.241], ["H", 0.3333, 0.5, 0.241], ["H", 0.5, 0.8333, 0.241], ["H", 0.5, 0.3333, 0.241], ["H", 0.6667, 0.6667, 0.241], ["H", 0.8333, 0.0, 0.241], ["H", 0.6667, 0.1667, 0.241], ["H", 0.8333, 0.5, 0.241], ["H", 0.0, 0.8333, 0.241], ["H", 0.0, 0.3333, 0.241], ["Ge", 0.5067, 0.7319, 0.9455], ["O", 0.9837, 0.4016, 0.6988], ["O", 0.0315, 0.0601, 0.7377], ["Ge", 0.031, 0.7375, 0.8536], ["O", 0.6025, 0.3781, 0.7682], ["O", 0.8086, 0.8516, 0.6392], ["O", 0.1097, 0.0021, 0.6635], ["O", 0.4941, 0.9922, 0.5923], ["O", 0.4988, 0.7109, 0.731], ["Sc", 0.1239, 0.5068, 0.76], ["O", 0.2573, 0.3779, 0.9106], ["O", 0.6256, 0.0761, 0.8441], ["Sc", 0.012, 0.6314, 0.7112], ["Ge", 0.1988, 0.2193, 0.7449], ["Sc", 0.3044, 0.1968, 0.6799], ["Ge", 0.9682, 0.8753, 0.7415], ["O", 0.8261, 0.5543, 0.9229], ["O", 0.6477, 0.3285, 0.5949], ["O", 0.2864, 0.1865, 0.7722], ["Ge", 0.4955, 0.8947, 0.8495], ["Ge", 0.6809, 0.8496, 0.7268], ["O", 0.6741, 0.3484, 0.9666], ["Sc", 0.9279, 0.3167, 0.623], ["O", 0.0674, 0.8121, 0.8202], ["O", 0.9576, 0.3906, 0.9182], ["O", 0.7745, 0.2782, 0.7974], ["O", 0.7977, 0.4887, 0.6935], ["O", 0.1386, 0.6214, 0.795], ["O", 0.1935, 0.8452, 0.5929], ["O", 0.5251, 0.5088, 0.9664], ["O", 0.8308, 0.5598, 0.8002], ["O", 0.362, 0.8298, 0.8744], ["O", 0.6203, 0.623, 0.684], ["Ge", 0.1327, 0.2338, 0.9312], ["O", 0.0186, 0.002, 0.9675], ["O", 0.1855, 0.3536, 0.5973], ["O", 0.5933, 0.5762, 0.8217], ["O", 0.1694, 0.8542, 0.9657], ["O", 0.6763, 0.8479, 0.5942], ["Ge", 0.3577, 0.689, 0.7095], ["O", 0.0568, 0.8353, 0.7672], ["O", 0.4746, 0.483, 0.8716], ["O", 0.5227, 0.2981, 0.6818], ["O", 0.4982, 0.012, 0.968], ["O", 0.1223, 0.8627, 0.8788], ["O", 0.4766, 0.0931, 0.7461], ["O", 0.9489, 0.5487, 0.7581], ["Ge", 0.7232, 0.534, 0.832], ["O", 0.0927, 0.6102, 0.8503], ["Sc", 0.506, 0.0248, 0.6669], ["Ge", 0.4541, 0.199, 0.7719], ["O", 0.2092, 0.6583, 0.7305], ["Ge", 0.632, 0.2075, 0.8221], ["O", 0.0258, 0.7612, 0.6367], ["O", 0.8125, 0.654, 0.9676], ["O", 0.4781, 0.1449, 0.6347], ["O", 0.7553, 0.9115, 0.6939], ["O", 0.1731, 0.0954, 0.9228], ["Ge", 0.778, 0.4022, 0.7723], ["O", 0.6725, 0.1534, 0.9182], ["O", 0.3367, 0.1452, 0.5935], ["O", 0.6584, 0.8304, 0.9664], ["Sc", 0.5785, 0.752, 0.661], ["Ge", 0.5378, 0.3269, 0.6226], ["O", 0.1569, 0.3133, 0.9642], ["O", 0.5777, 0.7886, 0.8521], ["Ge", 0.8013, 0.3265, 0.6862], ["O", 0.469, 0.1328, 0.8037], ["O", 0.3253, 0.0073, 0.6839], ["Ge", 0.9204, 0.8121, 0.6174], ["Sc", 0.1729, 0.6613, 0.6211], ["Ge", 0.9808, 0.5514, 0.9324], ["Ge", 0.236, 0.6562, 0.8277], ["O", 0.8248, 0.1751, 0.9662], ["O", 0.4917, 0.4844, 0.5939], ["O", 0.0099, 0.525, 0.9664], ["O", 0.6565, 0.3551, 0.8415], ["O", 0.3058, 0.8785, 0.6385], ["O", 0.953, 0.1466, 0.9195], ["O", 0.309, 0.2569, 0.7171], ["Ge", 0.6468, 0.1276, 0.7355], ["O", 0.9902, 0.9719, 0.596], ["O", 0.6719, 0.4805, 0.6401], ["O", 0.1055, 0.4618, 0.6449], ["O", 0.1571, 0.3517, 0.7543], ["O", 0.3735, 0.3252, 0.6363], ["O", 0.1084, 0.2366, 0.6781], ["Ge", 0.8477, 0.2188, 0.9316], ["O", 0.1327, 0.7033, 0.6783], ["O", 0.3124, 0.5453, 0.831], ["O", 0.8424, 0.6481, 0.8567], ["O", 0.3494, 0.6649, 0.9656], ["Ge", 0.0159, 0.6995, 0.7913], ["O", 0.6848, 0.995, 0.7448], ["Ge", 0.6774, 0.496, 0.9481], ["O", 0.6678, 0.1508, 0.6984], ["Ge", 0.5149, 0.0183, 0.9333], ["O", 0.8326, 0.6692, 0.5944], ["O", 0.3324, 0.1616, 0.9684], ["O", 0.3104, 0.656, 0.5944], ["Ge", 0.1677, 0.8711, 0.6649], ["O", 0.8138, 0.1485, 0.5943], ["O", 0.4979, 0.8557, 0.9229], ["Ge", 0.2482, 0.8396, 0.8994], ["Ge", 0.127, 0.4072, 0.678], ["O", 0.7873, 0.3002, 0.7429], ["O", 0.9946, 0.8032, 0.7115], ["O", 0.3778, 0.831, 0.8207], ["Ge", 0.7595, 0.9887, 0.6189], ["O", 0.781, 0.7945, 0.7468], ["O", 0.5478, 0.392, 0.9209], ["O", 0.0029, 0.5007, 0.5964], ["O", 0.4538, 0.822, 0.6848], ["Ge", 0.1793, 0.0151, 0.9534], ["Ge", 0.3505, 0.4575, 0.6171], ["Ge", 0.6399, 0.4792, 0.6758], ["O", 0.6179, 0.9484, 0.6422], ["Ge", 0.3579, 0.004, 0.6098], ["O", 0.4106, 0.6028, 0.639], ["Ge", 0.4453, 0.4616, 0.9079], ["Ge", 0.4846, 0.5999, 0.8465], ["O", 0.911, 0.1252, 0.638], ["Sc", 0.9408, 0.0279, 0.671], ["O", 0.5319, 0.6414, 0.9185], ["O", 0.351, 0.997, 0.9189], ["O", 0.2915, 0.5209, 0.6932], ["O", 0.7881, 0.2915, 0.6518], ["O", 0.1462, 0.6791, 0.9166]]}, "definitions": "The barrier for holes is the channel's valence edge less the insulator's, and that for electrons is the insulator's conduction edge less the channel's. By our own rule, the glass's valence edge passes over one filled level for every 20 anions, which in oxides usually puts it 0.2 to 0.7 eV under the highest, and with nitrogen can put it further. Its conduction edge passes over up to as many empty levels that are spread over fewer than ten atoms.", "run_times": ["r²SCAN and HSE06 on the channel's crystal (8 atoms): 8 s on 16 vCPUs (Intel Xeon).", "melt, quench and vibrations of the glass with PET-MAD, 6 runs (116 atoms): 2,376 to 3,223 s each on 4 vCPUs (AMD EPYC).", "r²SCAN relaxation of the glass in the DFT code, 6 runs (116 atoms): 226 to 711 s each on 16 vCPUs (AMD EPYC, Intel Xeon).", "levels of the glass in the DFT code, once with HSE06 and twice with dielectric-dependent PBE0, 6 runs (116 atoms): 438 to 780 s each on 16 vCPUs (AMD EPYC).", "melt and quench of the insulator on the channel with PET-MAD, 10 runs (296 atoms): 1,007 to 4,465 s each on 16 vCPUs (AMD EPYC, Intel Xeon).", "r²SCAN relaxation of the stack in the DFT code, 10 runs (392 atoms): 260 to 508 s each on 16 vCPUs (AMD EPYC, Intel Xeon)."]}